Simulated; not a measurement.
{"formula": "GaH2Br5", "space_group": "P1", "property": "relaxed structure and formation energy", "method": {"name": "r²SCAN+rVV10", "program": "dft", "known_error": "On molecular and organic crystals with hydrogen in our tests, none with a Hubbard U, it put 14 formation energies 0.1 eV per atom below their measured enthalpies, and made volumes 5% too small, on average. Its competing phases and elements may have used any of our builds. Put on one zero, their energies agreed within 0.13 meV per atom in nine of ten, but about one magnetic run in fifty ended in another state."}, "notes": ["The hull is built from a list of measured and predicted phases of these elements, in the same method. Most of those were relaxed by a learned potential and then loosely by DFT, which in a few left the potential's cell as it was.", "The formation energy leaves out zero-point energy, which matters with so much hydrogen.", "A label such as H1 counts that element's sites, in the structure's order.", "The formation energy is relative to α-Ga, H₂ molecules and solid Br₂.", "Our list of phases has no other structure of this formula, so none was compared.", "The gap of a halide in r²SCAN+rVV10 is typically 25 to 35% too narrow, by our tests."], "structure": {"cell": {"a": 5.376, "b": 6.898, "c": 6.833, "alpha": 79.65, "beta": 67.74, "gamma": 65.17}, "sites": [["Ga", "1a", 0, 0, 0], ["H", "1a", 0.0338, 0.3944, 0.6123], ["H", "1a", 0.3591, 0.0807, 0.2251], ["Br", "1a", 0.0438, 0.2722, 0.1364], ["Br", "1a", 0.2058, 0.5205, 0.5076], ["Br", "1a", 0.4147, 0.6997, 0.9299], ["Br", "1a", 0.616, 0.9191, 0.3041], ["Br", "1a", 0.8121, 0.1328, 0.7306]], "relaxed_in": "r²SCAN+rVV10", "before_relaxation": {"source": "a calculated one from the Alexandria database", "space_group": "P1", "cell": {"a": 5.694, "b": 7.426, "c": 7.438, "alpha": 78.55, "beta": 69.89, "gamma": 67.79}, "sites": [["Ga", "1a", 0, 0, 0], ["H", "1a", 0.0775, 0.3832, 0.6045], ["H", "1a", 0.3914, 0.0496, 0.2045], ["Br", "1a", 0.0871, 0.219, 0.1491], ["Br", "1a", 0.2405, 0.4973, 0.4823], ["Br", "1a", 0.357, 0.7193, 0.9235], ["Br", "1a", 0.6486, 0.9011, 0.2683], ["Br", "1a", 0.8042, 0.175, 0.7633]]}}, "values": {"formation_energy_eV_per_atom": -0.575, "energy_above_hull_meV_per_atom": 13, "cohesive_energy_eV_per_atom": 2.46, "band_gap_eV": 3.86, "gap_is_direct": true, "least_direct_gap_eV": 3.86, "density_g_per_cm3": 3.68, "volume_Å3_per_atom": 26.6, "magnetic_order": "none", "dimensions_of_bonding": 1, "is_polar": true, "nearest_neighbours_Å": {"H–Br": 1.44, "Ga–Br": 2.27}, "neighbours": {"Ga": "4 Br at 2.27 to 2.49 Å [GaBr₄ tetrahedron, angles 102 to 116°]", "H1": "1 Br at 1.44 Å, facing 1 Br at 2.43 Å (Br–H···Br 168°)", "H2": "2 Br at 1.58 and 1.90 Å (178° apart)", "Br1": "1 H at 1.90 Å and 1 Ga at 2.37 Å", "Br2": "1 H at 1.44 Å", "Br3 and Br5": "1 Ga at 2.27 to 2.30 Å", "Br4": "1 H at 1.58 Å and 1 Ga at 2.49 Å"}, "lowest_mixture_of_other_formulas": [{"formula": "GaBr3", "space_group": "P2_1/c", "share_of_atoms": 0.5, "formation_energy_eV_per_atom": -0.912, "structure_is_from": "the Materials Project"}, {"formula": "HBr", "space_group": "Cmc2_1", "share_of_atoms": 0.5, "formation_energy_eV_per_atom": -0.264, "structure_is_from": "the Materials Project"}], "energy_above_that_mixture_meV_per_atom": 13}, "notes_on_the_results": {"notes": ["DFT reaches this structure both by itself and after a learned potential has taken the relaxation's first steps. No distortion of lower symmetry was looked for, except any that an order of spins or orbitals brings, so the crystal may be unstable against one.", "The strongest bonds, judged by their lengths, form chains and separate HBr groups, and the shortest contact between those is H–Br at 2.43 Å. Between atoms other than H it is Br–Br at 3.77 Å.", "No moments survive from a start with parallel spins.", "The band gap is direct, at Γ."]}, "run_times": {"relaxation_and_ground_state": ["The learned potential PET-MAD, first guess at the structure, which DFT may not use (8 atoms): 13 s on 4 vCPUs (AMD EPYC).", "r²SCAN+rVV10 single point, 2 runs (8 atoms, spin-polarised): 20 s (36 k-points) and 21 s (48 k-points) on 4 vCPUs (Intel Xeon).", "r²SCAN+rVV10 relaxation, 4 runs (8 atoms): from 7 s (36 k-points, 6 steps) to 10 s (48 k-points, 9 steps) on 16 vCPUs, summing to 32 s.", "r²SCAN+rVV10 single point with band energies (8 atoms, 60 k-points, bands at 189 k-points): 5 s on 16 vCPUs (AMD EPYC).", "r²SCAN+rVV10 single point with band energies (8 atoms, 60 k-points, bands at 7 k-points): 11 s on 4 vCPUs (Intel Xeon).", "Together these used 14 vCPU-minutes."]}}